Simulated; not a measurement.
{"formula": "Ba4AmIr3O12", "space_group": "C2/m", "property": "effective masses", "method": {"name": "r²SCAN without spin–orbit coupling or phonons, as the bare bands' conductivity masses, averaged over each edge's carriers at 300 K", "program": "The DFT code and BoltzTraP2 26.3.1", "known_error": "Our tests don't cover masses that fail their checks, or that are from a gap under 0.1 eV."}, "notes": ["Carrier masses, by BoltzTraP2 on the DFT code's bands in r²SCAN without spin–orbit coupling, whose gap is 0.06 eV. They are averaged over the carriers in all of a band edge's valleys at 300 K, with one relaxation time. The figures in these notes are only a guide, and aren't given as values.", "Values are capped at 50 mₑ. A heavier mass is only rough, and the interpolation's noise can make it far too light.", "In reality an actinide's 5f bands are much changed by spin–orbit coupling and by correlation, which are left out, so the figures for any edge that is made of them are only a rough guide.", "The remaining notes are on the crystal's structure and ground state.", "Nearly all the compounds of Am from which the hull is built are copies of like elements' compounds, so a missing competing phase is likelier than usual.", "A partly filled 5f shell has several states in r²SCAN, and a calculation can end in one that is up to 0.1 eV per atom above the lowest, with another gap and another ranking of the magnetic orders. In our tests against measurement, r²SCAN bound trivalent americium too weakly, by about 0.8 eV for each Am atom, and tetravalent by 0.4. So it can make americium divalent where it really isn't.", "The ground state's moments on americium are the spins alone, without the orbital moments that spin–orbit coupling brings. In trivalent americium, the usual kind, the orbital moment cancels the spin, so americium may really have no moment.", "r²SCAN puts the filled 5f levels of americium too high and the empty ones too low, so the real gap may be much wider than r²SCAN's, as it was by 1.5 to 2 eV in our tests of three dioxides.", "The magnetic orders were compared without spin–orbit coupling, which is strong on Ir, and can change which is lowest.", "r²SCAN can choose the wrong magnetic order, or give one to a crystal that really has none."], "caution": "Some of these results are doubtful; see the notes after them.", "structure": {"cell": {"a": 10.289, "b": 5.865, "c": 10.46, "beta": 111.28}, "sites": [["Ba", "4i", 0.1312, 0, 0.3939], ["Ba", "4i", 0.277, 0, 0.8502], ["Am", "2a", 0, 0, 0], ["Ir", "2d", 0, 0.5, 0.5], ["Ir", "4i", 0.4242, 0, 0.2414], ["O", "4i", 0.232, 0, 0.1029], ["O", "4i", 0.3763, 0, 0.6133], ["O", "8j", 0.0181, 0.2607, 0.8582], ["O", "8j", 0.1219, 0.2675, 0.6347]], "relaxed_in": "r²SCAN", "starting_structure": "a guess, made by putting other elements into another crystal's structure, with its cell estimated from like compounds, by learned potentials and a fit to DFT's volumes"}, "values": {"electron_mass_mₑ": null, "hole_mass_mₑ": null}, "ground_state": {"method": "r²SCAN", "program": "dft", "energy_above_hull_meV_per_atom": 0, "magnetic_order": "antiferromagnetic", "kind_of_order_is_decided_in_this_method": false}, "notes_on_the_results": {"notes": ["Electrons: 13.1 mₑ along a, 22.7 along b and 970 normal to the ab plane, with a harmonic mean of 24.8. Their density-of-states mass, with all bands and valleys, is 11.1 mₑ. At the edge's own wavevector, the next band of its spin lies 0.36 eV higher. Among the states within 0.1 eV of the edge, that vertical distance falls to about 0.05 eV.", "Holes: 1.68 mₑ along b, 2.35 along a and 160 normal to the ab plane, with a harmonic mean of 2.92. Their density-of-states mass, with all bands and valleys, is 3.08 mₑ. At the edge's own wavevector, the next band of its spin lies 0.11 eV lower. Among the states within 0.1 eV of the edge, that vertical distance falls to about 0.02 eV.", "The magnetic cell is twice as large as the crystal's primitive cell. That folds the bands, so the next band can be the same one, brought from another wavevector.", "With a gap under 0.1 eV the masses are unsure, since a slight error in the levels could close it, or change a light mass greatly."]}, "run_times": {"this_property": ["r²SCAN single point with band energies, 6 runs (40 atoms, 200 k-points, spin-polarised): from 8.4 min (bands at 1 k-point) to 17 min (bands at 217 k-points) on 16 vCPUs (Intel Xeon), summing to 73 min.", "BoltzTraP2, band interpolation and Boltzmann transport (40 atoms, 18 bands, 412 irreducible k-points): 8 s on 4 vCPUs (AMD EPYC).", "Together these used 19 vCPU-hours."]}}